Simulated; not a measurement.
{"formula": "Sm4GaSbS9", "space_group": "Aea2", "property": "Bader charges", "method": {"name": "r²SCAN, with Bader's analysis of the density", "program": "our DFT code", "known_error": "In our tests on ten compounds of lanthanides with 4f in the core, our DFT code's charge on the lanthanide was 0.03 to 0.08 e higher than VASP's, and no other element's differed by more."}, "notes": ["Sites are numbered by element in the order of the structure's list, and are given only where an element's atoms differ by 0.05 e or more.", "A Bader charge is not an oxidation state: in a salt it's usually smaller, and in an alloy it also counts how the atoms share the space.", "Our own script averages the atoms' charges, and gives any maximum of the density on a bond between two like atoms of a non-metal or metalloid to those atoms.", "The values leave out spin–orbit coupling.", "The remaining notes are on the crystal's structure and ground state.", "Sm is calculated as trivalent, with its 4f electrons held in the core, so their moment and levels are left out. Its PAW file is pslibrary's, regenerated with an added f projector that was set by agreement with VASP.", "Sm's empty 4f level may really lie below the conduction band, and narrow the gap.", "The gap in r²SCAN is usually too narrow, unless a real 4f level lies inside it.", "The ground state's values with spin–orbit coupling are our DFT code's without it, plus the changes that VASP finds in r²SCAN, since our DFT code can't add it with our PAW files that hold 4f electrons in the core."], "values": {"mean_charges_e": {"Sm": 1.97, "Ga": 1.34, "Sb": 1.22, "S": -1.16}, "charges_of_unlike_sites_e": {"S1": -1.3, "S2": -1.04, "S3": -1.14, "S4": -1.29, "S5": -0.94, "S6": -1.09, "S7": -1.15, "S8": -1.1, "S9": -1.27, "S10": -1.27}, "mean_basin_volumes_Å3": {"Sm": 17.6, "Ga": 12.2, "Sb": 22.3, "S": 26.7}}, "structure": {"cell": {"a": 13.695, "b": 14.084, "c": 14.335}, "sites": [["Sm", "8b", 0.1, 0.1726, 0], ["Sm", "8b", 0.1042, 0.1105, 0.45], ["Sm", "8b", 0.1836, 0.1663, 0.7178], ["Sm", "8b", 0.1864, 0.391, 0.4904], ["Ga", "8b", 0.0917, 0.3956, 0.2271], ["Sb", "8b", 0.1137, 0.4218, 0.7636], ["S", "4a", 0, 0, 0.0067], ["S", "4a", 0, 0, 0.6375], ["S", "8b", 0.0081, 0.1922, 0.8203], ["S", "8b", 0.0692, 0.2533, 0.5752], ["S", "8b", 0.0806, 0.0927, 0.2533], ["S", "8b", 0.1001, 0.4094, 0.9342], ["S", "8b", 0.1883, 0.303, 0.1328], ["S", "8b", 0.1986, 0.4863, 0.3133], ["S", "8b", 0.2454, 0.2332, 0.3853], ["S", "8b", 0.2473, 0.0581, 0.0702]], "relaxed_in": "r²SCAN", "starting_structure": "a measured one from the Crystallography Open Database"}, "ground_state": {"method": "r²SCAN", "program": "our DFT code", "energy_above_hull_meV_per_atom": 0, "magnetic_order_without_4f_moments": "none"}, "run_times": {"this_property": ["Our DFT code, r²SCAN single point with Bader charges (60 atoms, 32 k-points): 89 s on 16 vCPUs (AMD EPYC)."]}}